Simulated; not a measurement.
{"formula": "GeTa2O6", "space_group": "Cc", "property": "point defect", "of": {"defect": "interstitial Ta"}, "method": {"name": "r²SCAN supercell at one k-point, searched from several starting structures in PBEsol, relaxed in VASP, given its energies by single points in our DFT code, corrected for its size, and set against HSE06's band edges", "program": "VASP 6.6.1 for the supercells' structures, with our DFT code for their energies, our DFT code for the band edges and the permittivity, and pydefect 0.10.1 for the correction", "known_error": "This sort of defect wasn't checked systematically, but donors' levels deeper than 0.1 eV were 0.4 eV from measured ones on average, and anion vacancies' 0.6 eV; formation energies were 0.5 eV off for Schottky and Frenkel pairs, nearly all in halides, and a like calculation of neutral oxygen vacancies was 0.8 eV off. All those tests but the oxygen vacancies' had VASP's energies for the supercells, and not our DFT code's. The cells weren't relaxed again in our DFT code, which would usually change the energies only slightly. A capture's relaxation and emission peak are more sensitive to that."}, "notes": ["Charges from +5 to +1 were calculated, in a supercell of 72 atoms whose images lie 10.4 Å apart. There, at one mean-value k-point, away from Γ, VASP relaxed 16 defect structures with PBEsol, and then, with r²SCAN, the best at each charge that the defect held. A relaxation stops, often at its first step in the second functional, once it is predicted to gain under 4 meV more in the first or 8 meV in the second, and that gain is counted. One that runs out of steps may have up to 50 meV left. The size correction (after Kumagai and Oba) uses a static permittivity of 20 to 45 by axis.", "The remaining notes are on the crystal's structure and ground state.", "The gap in r²SCAN is typically 20 to 30% too narrow, by our tests."], "caution": "Some of these results are doubtful; see the notes after them.", "structure": {"cell": {"a": 16.9, "b": 4.856, "c": 5.547, "beta": 90.03}, "sites": [["Ge", "4a", 0, 0.1912, 0], ["Ta", "4a", 0.1637, 0.2474, 0.3718], ["Ta", "4a", 0.3268, 0.2544, 0.0341], ["O", "4a", 0.0618, 0.0775, 0.2991], ["O", "4a", 0.1348, 0.4578, 0.6354], ["O", "4a", 0.2103, 0.0627, 0.0495], ["O", "4a", 0.2738, 0.436, 0.3448], ["O", "4a", 0.3502, 0.044, 0.7607], ["O", "4a", 0.4235, 0.4244, 0.0804]], "relaxed_in": "r²SCAN", "starting_structure": "a guess, made by putting other elements into another crystal's structure, and relaxing or resizing it with learned potentials"}, "values": {"host_band_gap_eV": 3.3, "stable_charges": [5, 3, 2, 1, 0], "further_charges_may_be_stable": true, "transition_levels": [{"charges": "+5/+3", "above_valence_band_eV": 2.09, "below_conduction_band_eV": 1.21}, {"charges": "+3/+2", "above_valence_band_eV": 2.31, "below_conduction_band_eV": 0.99}, {"charges": "+2/+1", "above_valence_band_eV": 2.62, "below_conduction_band_eV": 0.68}, {"charges": "+1/0", "above_valence_band_eV": null, "below_conduction_band_eV": null}], "formation_energy_with_fermi_level_at_valence_band_top_eV": {"+5": -4.87, "+4": -2.65, "+3": -0.69, "+2": 1.62, "+1": 4.24, "0": null}, "formation_energy_with_fermi_level_in_mid_gap_eV": 3.38, "growth_for_these_energies": {"favours_the_defect": "most", "chemical_potentials_from_elements_at_0_K_eV": {"Ta": -4.0}, "in_equilibrium_with": ["the phases into which the crystal would decompose, in its place", "elemental Ge", "solid GeO₂ from the Materials Project", "solid Ta₂O₅ (structure by analogy)"]}, "unpaired_electrons": {"+5": 0, "+3": 0, "+2": 1, "+1": 0}, "capture_of_a_carrier": {"charge_before": 3, "captures": "hole", "zero_phonon_line_eV": 1.96, "relaxation_energy_eV": 1.0, "mean_phonon_energy_meV": 61, "huang_rhys_factor": null, "classical_barrier_to_nonradiative_capture_eV": 0.23, "emission_peak_if_radiative_eV": 0.96, "emission_width_at_300_K_eV": 0.64}}, "ground_state": {"method": "r²SCAN", "program": "our DFT code", "energy_above_hull_meV_per_atom": 18, "magnetic_order": "none"}, "notes_on_the_results": {"notes": ["Aligned by the mean electrostatic potential, HSE06's valence-band top lies 0.33 eV below r²SCAN's, and its conduction-band bottom 0.34 eV above r²SCAN's, whose gap is 2.63 eV with the supercell's settings. These values leave out spin–orbit coupling, which narrows the ground state's gap by 0.05 eV. Unless it is said below, a deep level stays put while those edges move, so its depth changes by that edge's shift.", "The formation energies and levels are from single points in our DFT code with r²SCAN, at the same k-point, on the structures that VASP relaxed: the perfect cell's and the defect's at charges of +5, +4, +3, +2 and +1. The elements' energies are our DFT code's too, as the chemical potentials are. The structures, the spins, the orbitals that decide which states count, the band masses and the relaxation that follows a capture are VASP's. So are r²SCAN's own gap and band edges above, and the energy by which the perfect crystal traps a carrier, which therefore compares only roughly with the energies here.", "The level (+5/+3) takes more than one electron at once (negative U), and there the charge +4 lies 0.13 eV higher. The level (+1/0) isn't settled: at a charge of 0, its electron might trap itself in so polar a crystal, and no distortion that would trap it was calculated. It isn't known whether the defect can turn negative.", "At a charge of +3, it has 4 O at 1.85 to 2.09 Å, and one Ge atom has moved 1.2 Å away from it. At a charge of +2, with one unpaired electron and 52% of the atoms' spin on one Ta, it has 4 O at 1.97 to 2.10 Å, and one Ge atom has moved 1.0 Å away from it. At a charge of +1, it has 4 O at 2.03 to 2.12 Å, and one Ge atom has moved 1.0 Å away from it. At a charge of +5, it has 4 O at 1.85 to 2.04 Å, and 2 Ge atoms have moved 1.3 Å away from it.", "These energies put the crystal 18 meV per atom above its competing phases of other formulas, which is within the functional's error, so it is taken as level with them, which narrows the chemical potentials' range or fixes them. From its element at 0 K, whatever else that would form, it costs 4.00 eV less.", "At a charge of +3 the defect can capture a hole from the valence-band top, which frees 1.96 eV. The atoms then move, by 9.6 amu^½ Å in mass-weighted distance, and give 1.00 eV to phonons, so the emission peaks at 0.96 eV. Of that relaxation, 0.38 eV is the correction for the cell's size, mostly for the ions' polarisation beyond it. The motion and its forces are only those within the cell. By the forces that set off that motion, the phonons' mean energy is 61 meV, and so the Huang–Rhys factor is 16. That makes the band 0.58 eV wide at half its height in the cold, and 0.64 eV at 300 K. The two states' parabolas cross 0.23 eV up, which is the classical barrier to capture without light. Any error in HSE06's gap passes into these energies. This capture is at the level (+4/+3), 1.96 eV above the valence-band top and 1.34 eV below the conduction-band bottom. That isn't among the levels above, since the state at a charge of +4 misses being stable by 0.13 eV where it comes nearest. In that state, with one unpaired electron and 78% of the atoms' spin on two Ta, it has 4 O at 1.86 to 2.06 Å, and 2 Ge atoms have moved 1.2 Å away from it. Stiff modes rule the phonons' mean energy, and far softer ones the atoms' motion, so that Huang–Rhys factor can't be trusted. This isn't the light of a transition within Ta's own d or f shells, which wasn't calculated. The hole is taken from its band's edge, though by this method it first traps itself in this crystal, by 0.78 eV, which would lower the zero-phonon line by as much. In our tests in GaN, this method's emission peaks were 0.15 to 0.9 eV too low.", "Where Ta has a partly filled d or f shell, its levels are less sure, since r²SCAN misplaces such a shell. At a charge of +5 the correction for the cell's size is 2.2 eV. It takes the charge as a point, and hasn't been tested here at so high a charge, so what rests on that state is less sure than usual.", "These further numbers aren't settled. With a calculated band mass of 1.7 free-electron masses, a hydrogen-like model would bind the electron at a charge of 0 by roughly 0.024 eV.", "These numbers aren't settled, and are only for information. With the Fermi level at the valence-band top, the formation energy came out at 7.51 eV or less at a charge of 0. A bound isn't a run's energy, but that of the next charge with a weakly bound carrier added.", "O₂ is taken as no richer than at 1000 K and 1 bar, and all else is at 0 K. With the Fermi level less than 0.97 eV above the valence-band top its energy is below zero, so it would form until it had pushed the Fermi level back.", "The size correction reaches 2.2 eV, so the energy at a charge of +5 and +4 is less sure. Each charge's spin was chosen at a k-point that splits degenerate levels, and in PBEsol unless another came close there, so a higher one may be the true one. Only its likeliest places were calculated, so a lower one may have been missed. Only the nearest neighbours are listed, so longer bonds may be left out. In such a compound of Ta, HSE06's gap may be too wide as well as too narrow, and the levels' depths err with it. The edges' error also passes into the formation energies of charged states, and of those with a shallow or localised carrier."]}, "run_times": {"this_property": ["Our DFT code, r²SCAN single point (18 atoms, 36 k-points): 17 s on 4 vCPUs (Intel Xeon).", "Our DFT code, HSE06 single point with band energies (18 atoms, 36 k-points, bands at 3 k-points): 93 s on 16 vCPUs (Intel Xeon).", "Our DFT code, r²SCAN single point with band energies (18 atoms, 100 k-points, bands at 4 k-points): 64 s on 4 vCPUs (Intel Xeon).", "Our DFT code, r²SCAN DFPT Γ-point phonons, permittivity and Born charges with their ground state (18 atoms, 72 k-points, further k-points of its own for the field's response): 71 s on 16 vCPUs (AMD EPYC).", "pydefect, finite-size charge corrections, 24 runs: 2 to 4 s each on 4 vCPUs, summing to 59 s.", "Our DFT code, r²SCAN single point, 6 runs (1 k-point): from 19 s (73 atoms, charged cell) to 93 s (73 atoms, spin-polarised, charged cell) on 4 vCPUs (Intel Xeon), summing to 5.1 min.", "Its runs, timed or not, include those on the perfect crystal, and any on an element, but not those behind its hull of competing phases."]}}